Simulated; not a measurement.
{"formula": "Fe2TiSi", "space_group": "Fm-3m", "property": "band gap under pressure", "method": {"name": "r²SCAN, from cells of slightly less and more volume with the shape and atoms relaxed, at 0 K", "program": "dft", "known_error": "In our tests of r²SCAN on nine mostly stiff crystals without moments, the gap's dE/d ln V was on average 1.0 eV from the measured one and its dE/dP 7 meV per GPa, though a soft crystal's error per GPa can be many times that."}, "notes": ["The remaining notes are on the crystal's structure and ground state.", "In an intermetallic compound, boride, carbide or silicide of a transition metal, the gap in r²SCAN can be too wide as well as too narrow."], "structure": {"cell": {"a": 5.645}, "sites": [["Fe", "8c", 0.25, 0.25, 0.25], ["Ti", "4a", 0, 0, 0], ["Si", "4b", 0.5, 0.5, 0.5]], "relaxed_in": "r²SCAN", "starting_structure": "a calculated one from the Materials Cloud three-dimensional crystals database, as copied in the data set Massive Atomic Diversity"}, "values": {"gap_slope_with_pressure_meV_per_GPa": 4.1, "gap_slope_with_log_volume_eV": -1.03, "least_direct_gap_slope_with_log_volume_eV": -1.11, "hydrostatic_bulk_modulus_GPa": 251}, "ground_state": {"method": "r²SCAN", "program": "dft", "energy_above_hull_meV_per_atom": 0, "band_gap_eV": 0.79, "magnetic_order": "none"}, "notes_on_the_results": {"notes": ["With 2% less and more volume (steps of 0.02 in ln V), and the shape and atoms relaxed, the pressure changes by +5.24 and −4.81 GPa, which is a bulk modulus of 251 GPa.", "The r²SCAN gap changes by +21 meV when squeezed and by −20 meV when stretched, so dE/d ln V is −1.03 eV and dE/dP is 4.1 meV per GPa.", "The least direct gap changes by +22 meV when squeezed and by −22 meV when stretched, so its dE/d ln V is −1.11 eV and its dE/dP is 4.4 meV per GPa."]}, "run_times": {"this_property": ["r²SCAN relaxation in a fixed cell, 3 runs (4 atoms, 1,024 k-points, 1 step): 3 to 5 s each on 4 vCPUs, summing to 11 s.", "r²SCAN single point with band energies, 3 runs (4 atoms, 8×8×8 k-mesh, bands at 32 k-points): 2 s each on 4 vCPUs (AMD EPYC), summing to 6 s.", "Together these used 68 vCPU-seconds."]}}